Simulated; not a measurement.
{"material": "GaAs/Si₀.₁₂₅Ge₀.₈₇₅ on Ge(110)", "family": "junctions between semiconductors of different families", "design": {"substrate": "Ge", "face": "110", "first": "GaAs", "second": "Si0.125Ge0.875"}, "junction": "GaAs/Si₀.₁₂₅Ge₀.₈₇₅ on Ge(110)", "substrate": "Ge", "face": "110", "method": "VASP. Each layer is strained to the substrate's lattice and relaxed in r²SCAN+rVV10. Its band edges are HSE06's, plus the shift that spin–orbit coupling gives the valence edge in r²SCAN. A superlattice of the two, relaxed in r²SCAN, lines them up. An alloy's conduction edge is the centre of its lowest unfolded valley. Its valence edge comes from the centre of its cell's three top levels, split again by the standard three-band formula, with its parents' calculated splitting under this strain and the cell's own strength of spin–orbit coupling.", "check_against_measurements": {"summary": "Against 14 measured junctions between families, the barrier for holes missed by 0.38 eV on average and by up to 0.75. Ten have germanium or its tin alloy as one side, six of them from one laboratory, and all ten steps came out too large in size. Only two join a III–V to a II–VI, and both came out about 0.2 eV too small. The other two, with silicon and copper chloride, came out 0.6 eV too small, and silicon-rich layers were left out of these rules after that was seen. Ten were measured on (001), where the offset depends on the interface's make-up, and all were calculated on (110). Barriers for electrons missed by 0.34 on average, their changes were no better than predicting none, and the gaps weren't scored.", "properties": {"barrier for holes": {"bar": "missed, with values 0.38 eV off on average against a bar of 0.34, though its error in a change is 0.17 where predicting no change has 0.49", "least_change_taken_as_resolved": "0.65 eV"}}, "failed": {"barrier for electrons": "an error in a change of 0.34 eV, against a bar of 0.17 and 0.33 for predicting no change"}}, "limits": "The atoms are at rest and the interfaces abrupt. Each layer is taken as coherent and uniform, whether or not it could be grown so. This method's gaps are mostly too small, by up to about 0.3 eV in cubic III–V compounds, 0.5 in cubic II–VI ones and 0.9 in ZnO, so it can close a narrow gap that is really open. Real interfaces between families mix and dope each other, which is left out. Against the centre of the top levels in cells of 256 atoms, in r²SCAN without spin–orbit coupling, an alloy's valence edge was mostly within 0.04 eV, but up to 0.12 too low in alloys of very unlike anions, whose highest, partly localised level lay up to 0.18 above it. The small cell also mixes the valleys, so the conduction edge can lie 0.3 eV above the cell's lowest level, and is then uncertain by about 0.1.", "definition": "A barrier is the step in energy that a carrier meets in passing from the first layer into the second, as the mean of the superlattice's two interfaces. For electrons it is the second layer's conduction edge less the first's, and for holes the first layer's valence edge less the second's.", "barriers_eV": {"HSE06": {"electrons": -0.038, "holes": -0.538}, "HSE06 with spin–orbit coupling": {"electrons": -0.038, "holes": -0.501}}, "alignment_as_calculated": "of type I, with both carriers in the second layer, though its smaller barrier is near enough to zero for the method's error to change the type", "first_layer": {"material": "GaAs", "cell": "four atoms", "unstrained_a_by_Vegards_law_A": 5.651, "mean_strain_in_plane_percent": -0.02, "strain_along_growth_axis_percent": 0.01, "mean_tensile_stress_in_plane_GPa": -0.1, "mean_bond_lengths_A": {"Ga–As": 2.447}, "band_gap_eV": {"HSE06": 1.414, "HSE06 with spin–orbit coupling": 1.306}, "HSE06_valleys_above_conduction_edge_eV": {"Γ": [0.0], "L": [0.35, 0.35, 0.35, 0.35], "Δ": [0.62, 0.62, 0.62], "X": [0.65, 0.65, 0.65]}, "r2SCAN_splitting_of_top_two_valence_bands_eV": 0.001, "structure_before_relaxing": {"cell_A": [[3.995, 0.0, 0.0], [0.0, 5.65, 0.0], [0.0, 0.0, 3.996]], "symbols": ["Ga", "As", "Ga", "As"], "positions_A": [[0.0, 0.0, 0.999], [0.0, 1.412, 2.997], [1.998, 2.825, 2.997], [1.998, 4.238, 0.999]]}, "structure_after_relaxing": {"cell_A": [[3.995, 0.0, 0.0], [0.0, 5.65, 0.0], [0.0, 0.0, 3.996]], "symbols": ["Ga", "As", "Ga", "As"], "positions_A": [[0.0, 0.0, 0.999], [0.0, 1.412, 2.997], [1.998, 2.825, 2.997], [1.998, 4.238, 0.999]]}}, "second_layer": {"material": "Si0.125Ge0.875", "cell": "one special quasirandom structure of 32 atoms", "unstrained_a_by_Vegards_law_A": 5.623, "mean_strain_in_plane_percent": 0.48, "strain_along_growth_axis_percent": -0.28, "mean_tensile_stress_in_plane_GPa": 0.9, "mean_bond_lengths_A": {"Ge–Ge": 2.45, "Si–Ge": 2.412, "Si–Si": 2.372}, "band_gap_eV": {"HSE06": 0.837, "HSE06 with spin–orbit coupling": 0.767}, "HSE06_valleys_above_conduction_edge_eV": {"L": [0.02, 0.0, 0.09, 0.09], "Δ": [0.16, 0.16, 0.18], "X": [0.32, 0.29, 0.28], "Γ": [0.31]}, "splitting_of_top_two_valence_bands_from_its_parents_under_this_strain_eV": 0.04, "small_cells_own_highest_level_above_the_valence_edge_eV": 0.006, "structure_before_relaxing": {"cell_A": [[7.99, 0.0, 0.0], [0.0, 11.3, 0.0], [0.0, 0.0, 7.929]], "symbols": ["Si", "Si", "Ge", "Ge", "Ge", "Ge", "Ge", "Si", "Ge", "Ge", "Ge", "Ge", "Ge", "Ge", "Ge", "Si", "Ge", "Ge", "Ge", "Ge", "Ge", "Ge", "Ge", "Ge", "Ge", "Ge", "Ge", "Ge", "Ge", "Ge", "Ge", "Ge"], "positions_A": [[0.0, 0.0, 0.991], [0.0, 1.412, 2.973], [1.998, 2.825, 2.973], [1.998, 4.238, 0.991], [0.0, 0.0, 4.956], [0.0, 1.412, 6.938], [1.998, 2.825, 6.938], [1.998, 4.238, 4.956], [0.0, 5.65, 0.991], [0.0, 7.062, 2.973], [1.998, 8.475, 2.973], [1.998, 9.888, 0.991], [0.0, 5.65, 4.956], [0.0, 7.062, 6.938], [1.998, 8.475, 6.938], [1.998, 9.888, 4.956], [3.995, 0.0, 0.991], [3.995, 1.412, 2.973], [5.993, 2.825, 2.973], [5.993, 4.238, 0.991], [3.995, 0.0, 4.956], [3.995, 1.412, 6.938], [5.993, 2.825, 6.938], [5.993, 4.238, 4.956], [3.995, 5.65, 0.991], [3.995, 7.062, 2.973], [5.993, 8.475, 2.973], [5.993, 9.888, 0.991], [3.995, 5.65, 4.956], [3.995, 7.062, 6.938], [5.993, 8.475, 6.938], [5.993, 9.888, 4.956]]}, "structure_after_relaxing": {"cell_A": [[7.99, 0.0, 0.0], [0.0, 11.3, 0.0], [0.0, 0.0, 7.93]], "symbols": ["Si", "Si", "Ge", "Ge", "Ge", "Ge", "Ge", "Si", "Ge", "Ge", "Ge", "Ge", "Ge", "Ge", "Ge", "Si", "Ge", "Ge", "Ge", "Ge", "Ge", "Ge", "Ge", "Ge", "Ge", "Ge", "Ge", "Ge", "Ge", "Ge", "Ge", "Ge"], "positions_A": [[0.005, 0.026, 1.017], [0.008, 1.393, 2.956], [1.965, 2.816, 2.996], [1.993, 4.234, 0.995], [0.028, -0.003, 4.929], [0.009, 1.393, 6.957], [1.991, 2.84, 6.915], [1.989, 4.227, 4.951], [0.005, 5.654, 0.991], [0.009, 7.066, 2.982], [1.994, 8.502, 2.997], [1.966, 9.92, 0.996], [0.028, 5.624, 4.956], [0.009, 7.066, 6.93], [1.989, 8.508, 6.917], [1.993, 9.896, 4.952], [3.99, 0.004, 0.992], [3.986, 1.416, 2.982], [6.024, 2.786, 2.974], [5.997, 4.233, 0.995], [3.967, -0.025, 4.956], [3.985, 1.416, 6.931], [5.997, 2.809, 6.938], [6.002, 4.227, 4.952], [3.99, 5.648, 0.995], [3.986, 7.071, 2.978], [5.997, 8.472, 2.975], [6.024, 9.919, 0.996], [3.968, 5.618, 4.952], [3.986, 7.072, 6.934], [6.002, 8.478, 6.939], [5.997, 9.896, 4.953]]}}, "superlattice_before_relaxing": {"cell_A": [[7.99, 0.0, 0.0], [0.0, 11.3, 0.0], [0.0, 0.0, 31.845]], "symbols": ["Ga", "As", "Ga", "As", "Ga", "As", "Ga", "As", "Ga", "As", "Ga", "As", "Ga", "As", "Ga", "As", "Ga", "As", "Ga", "As", "Ga", "As", "Ga", "As", "Ga", "As", "Ga", "As", "Ga", "As", "Ga", "As", "Ga", "As", "Ga", "As", "Ga", "As", "Ga", "As", "Ga", "As", "Ga", "As", "Ga", "As", "Ga", "As", "Ga", "As", "Ga", "As", "Ga", "As", "Ga", "As", "Ga", "As", "Ga", "As", "Ga", "As", "Ga", "As", "Si", "Si", "Ge", "Ge", "Ge", "Ge", "Ge", "Si", "Ge", "Ge", "Ge", "Ge", "Ge", "Ge", "Ge", "Si", "Ge", "Ge", "Ge", "Ge", "Ge", "Ge", "Ge", "Ge", "Ge", "Ge", "Ge", "Ge", "Ge", "Ge", "Ge", "Ge", "Si", "Si", "Ge", "Ge", "Ge", "Ge", "Ge", "Si", "Ge", "Ge", "Ge", "Ge", "Ge", "Ge", "Ge", "Si", "Ge", "Ge", "Ge", "Ge", "Ge", "Ge", "Ge", "Ge", "Ge", "Ge", "Ge", "Ge", "Ge", "Ge", "Ge", "Ge"], "positions_A": [[7.99, 0.0, 0.999], [7.99, 1.412, 2.997], [1.998, 2.825, 2.997], [1.998, 4.238, 0.999], [7.99, 0.0, 4.995], [7.99, 1.412, 6.993], [1.998, 2.825, 6.993], [1.998, 4.238, 4.995], [7.99, 0.0, 8.992], [7.99, 1.412, 10.99], [1.998, 2.825, 10.99], [1.998, 4.238, 8.992], [7.99, 0.0, 12.988], [7.99, 1.412, 14.986], [1.998, 2.825, 14.986], [1.998, 4.238, 12.988], [7.99, 5.65, 0.999], [7.99, 7.062, 2.997], [1.998, 8.475, 2.997], [1.998, 9.888, 0.999], [7.99, 5.65, 4.995], [7.99, 7.062, 6.993], [1.998, 8.475, 6.993], [1.998, 9.888, 4.995], [7.99, 5.65, 8.992], [7.99, 7.062, 10.99], [1.998, 8.475, 10.99], [1.998, 9.888, 8.992], [7.99, 5.65, 12.988], [7.99, 7.062, 14.986], [1.998, 8.475, 14.986], [1.998, 9.888, 12.988], [3.995, 0.0, 0.999], [3.995, 1.412, 2.997], [5.993, 2.825, 2.997], [5.993, 4.238, 0.999], [3.995, 0.0, 4.995], [3.995, 1.412, 6.993], [5.993, 2.825, 6.993], [5.993, 4.238, 4.995], [3.995, 0.0, 8.992], [3.995, 1.412, 10.99], [5.993, 2.825, 10.99], [5.993, 4.238, 8.992], [3.995, 0.0, 12.988], [3.995, 1.412, 14.986], [5.993, 2.825, 14.986], [5.993, 4.238, 12.988], [3.995, 5.65, 0.999], [3.995, 7.062, 2.997], [5.993, 8.475, 2.997], [5.993, 9.888, 0.999], [3.995, 5.65, 4.995], [3.995, 7.062, 6.993], [5.993, 8.475, 6.993], [5.993, 9.888, 4.995], [3.995, 5.65, 8.992], [3.995, 7.062, 10.99], [5.993, 8.475, 10.99], [5.993, 9.888, 8.992], [3.995, 5.65, 12.988], [3.995, 7.062, 14.986], [5.993, 8.475, 14.986], [5.993, 9.888, 12.988], [0.005, 0.026, 17.002], [0.008, 1.393, 18.941], [1.965, 2.816, 18.981], [1.993, 4.234, 16.98], [0.028, 11.297, 20.914], [0.009, 1.393, 22.942], [1.991, 2.84, 22.9], [1.989, 4.227, 20.936], [0.005, 5.654, 16.976], [0.009, 7.066, 18.968], [1.994, 8.502, 18.982], [1.966, 9.92, 16.981], [0.028, 5.624, 20.941], [0.009, 7.066, 22.915], [1.989, 8.508, 22.902], [1.993, 9.896, 20.938], [3.99, 0.004, 16.977], [3.986, 1.416, 18.967], [6.024, 2.786, 18.959], [5.997, 4.233, 16.98], [3.967, 11.275, 20.941], [3.985, 1.416, 22.916], [5.997, 2.809, 22.923], [6.002, 4.227, 20.937], [3.99, 5.648, 16.98], [3.986, 7.071, 18.963], [5.997, 8.472, 18.96], [6.024, 9.919, 16.981], [3.968, 5.618, 20.937], [3.986, 7.072, 22.92], [6.002, 8.478, 22.924], [5.997, 9.896, 20.938], [0.005, 0.026, 24.932], [0.008, 1.393, 26.871], [1.965, 2.816, 26.911], [1.993, 4.234, 24.91], [0.028, 11.297, 28.844], [0.009, 1.393, 30.872], [1.991, 2.84, 30.83], [1.989, 4.227, 28.866], [0.005, 5.654, 24.906], [0.009, 7.066, 26.898], [1.994, 8.502, 26.912], [1.966, 9.92, 24.911], [0.028, 5.624, 28.871], [0.009, 7.066, 30.845], [1.989, 8.508, 30.832], [1.993, 9.896, 28.868], [3.99, 0.004, 24.907], [3.986, 1.416, 26.897], [6.024, 2.786, 26.889], [5.997, 4.233, 24.91], [3.967, 11.275, 28.871], [3.985, 1.416, 30.846], [5.997, 2.809, 30.853], [6.002, 4.227, 28.867], [3.99, 5.648, 24.91], [3.986, 7.071, 26.893], [5.997, 8.472, 26.89], [6.024, 9.919, 24.911], [3.968, 5.618, 28.867], [3.986, 7.072, 30.85], [6.002, 8.478, 30.854], [5.997, 9.896, 28.868]]}, "superlattice_after_relaxing": {"cell_A": [[7.99, 0.0, 0.0], [0.0, 11.3, 0.0], [0.0, 0.0, 31.845]], "symbols": ["Ga", "As", "Ga", "As", "Ga", "As", "Ga", "As", "Ga", "As", "Ga", "As", "Ga", "As", "Ga", "As", "Ga", "As", "Ga", "As", "Ga", "As", "Ga", "As", "Ga", "As", "Ga", "As", "Ga", "As", "Ga", "As", "Ga", "As", "Ga", "As", "Ga", "As", "Ga", "As", "Ga", "As", "Ga", "As", "Ga", "As", "Ga", "As", "Ga", "As", "Ga", "As", "Ga", "As", "Ga", "As", "Ga", "As", "Ga", "As", "Ga", "As", "Ga", "As", "Si", "Si", "Ge", "Ge", "Ge", "Ge", "Ge", "Si", "Ge", "Ge", "Ge", "Ge", "Ge", "Ge", "Ge", "Si", "Ge", "Ge", "Ge", "Ge", "Ge", "Ge", "Ge", "Ge", "Ge", "Ge", "Ge", "Ge", "Ge", "Ge", "Ge", "Ge", "Si", "Si", "Ge", "Ge", "Ge", "Ge", "Ge", "Si", "Ge", "Ge", "Ge", "Ge", "Ge", "Ge", "Ge", "Si", "Ge", "Ge", "Ge", "Ge", "Ge", "Ge", "Ge", "Ge", "Ge", "Ge", "Ge", "Ge", "Ge", "Ge", "Ge", "Ge"], "positions_A": [[7.993, -0.024, 0.965], [7.989, 1.331, 3.008], [1.998, 2.739, 2.998], [1.998, 4.197, 1.019], [7.99, -0.068, 5.008], [7.99, 1.345, 7.006], [1.997, 2.758, 6.99], [1.997, 4.167, 4.99], [7.99, -0.065, 9.005], [7.99, 1.345, 11.011], [1.998, 2.758, 10.982], [1.997, 4.17, 8.986], [7.99, -0.086, 13.004], [7.989, 1.352, 15.01], [1.996, 2.798, 15.017], [1.997, 4.158, 12.981], [7.993, 5.63, 0.982], [7.988, 6.983, 3.019], [1.997, 8.389, 2.999], [1.999, 9.843, 1.018], [7.99, 5.58, 5.011], [7.991, 6.996, 7.003], [1.997, 8.409, 6.99], [1.997, 9.819, 4.989], [7.99, 5.583, 8.995], [7.99, 6.993, 10.992], [1.997, 8.405, 10.979], [1.997, 9.821, 8.986], [7.99, 5.569, 12.982], [7.989, 7.027, 14.956], [1.99, 8.467, 15.024], [1.999, 9.808, 12.976], [3.992, -0.02, 0.979], [3.997, 1.333, 3.017], [5.993, 2.745, 3.002], [5.992, 4.197, 1.02], [3.995, -0.069, 5.011], [3.995, 1.346, 7.003], [5.993, 2.757, 6.992], [5.993, 4.168, 4.994], [3.995, -0.066, 8.996], [3.995, 1.346, 10.992], [5.992, 2.757, 10.98], [5.993, 4.17, 8.985], [3.995, -0.081, 12.979], [3.997, 1.373, 14.956], [5.994, 2.803, 15.014], [5.993, 4.159, 12.976], [3.992, 5.633, 0.974], [3.997, 6.983, 3.016], [5.993, 8.395, 3.004], [5.992, 9.844, 1.019], [3.995, 5.58, 5.011], [3.995, 6.996, 7.004], [5.993, 8.408, 6.991], [5.993, 9.82, 4.994], [3.995, 5.582, 8.998], [3.995, 6.992, 10.998], [5.993, 8.404, 10.977], [5.992, 9.821, 8.986], [3.995, 5.574, 12.997], [3.997, 7.039, 14.977], [6.0, 8.473, 15.02], [5.991, 9.808, 12.97], [0.004, 0.061, 17.025], [0.01, 1.472, 18.932], [1.963, 2.898, 18.99], [1.993, 4.259, 16.957], [0.028, 11.367, 20.901], [0.009, 1.462, 22.93], [1.991, 2.91, 22.905], [1.989, 4.298, 20.944], [0.003, 5.676, 17.0], [0.011, 7.148, 18.955], [1.993, 8.586, 18.989], [1.956, 9.951, 16.959], [0.028, 5.693, 20.927], [0.01, 7.135, 22.904], [1.989, 8.579, 22.906], [1.992, 9.967, 20.945], [3.992, 0.022, 17.001], [3.985, 1.498, 18.952], [6.026, 2.863, 18.963], [5.997, 4.261, 16.956], [3.967, 11.344, 20.926], [3.985, 1.485, 22.904], [5.998, 2.878, 22.928], [6.001, 4.296, 20.942], [3.992, 5.668, 17.012], [3.985, 7.155, 18.954], [5.998, 8.552, 18.962], [6.034, 9.954, 16.958], [3.967, 5.688, 20.924], [3.986, 7.141, 22.908], [6.002, 8.548, 22.93], [5.998, 9.966, 20.944], [0.006, 0.097, 24.918], [0.009, 1.462, 26.85], [1.964, 2.883, 26.919], [1.994, 4.302, 24.917], [0.029, 11.379, 28.819], [0.012, 1.437, 30.859], [1.997, 2.869, 30.797], [1.991, 4.31, 28.868], [0.006, 5.724, 24.898], [0.01, 7.136, 26.89], [1.994, 8.573, 26.92], [1.965, 9.99, 24.916], [0.029, 5.705, 28.869], [0.012, 7.088, 30.882], [1.996, 8.52, 30.792], [1.992, 9.979, 28.873], [3.99, 0.074, 24.898], [3.986, 1.485, 26.888], [6.025, 2.855, 26.897], [5.997, 4.303, 24.917], [3.967, 11.356, 28.868], [3.983, 1.439, 30.882], [5.993, 2.834, 30.822], [6.001, 4.309, 28.872], [3.99, 5.718, 24.9], [3.986, 7.143, 26.88], [5.997, 8.543, 26.9], [6.025, 9.99, 24.918], [3.967, 5.695, 28.85], [3.983, 7.085, 30.866], [5.995, 8.485, 30.817], [5.998, 9.978, 28.878]]}, "run_times": ["r²SCAN+rVV10 relaxation of a strained layer in VASP, 2 runs (4 to 32 atoms): 59 to 2,198 s each on 16 vCPUs (AMD EPYC, Intel Xeon).", "r²SCAN and HSE06 levels of a strained layer in VASP, 2 runs (4 to 32 atoms): 190 to 4,660 s each on 16 vCPUs (AMD EPYC).", "r²SCAN levels of a strained layer, without and with spin–orbit coupling, in VASP, 2 runs (4 to 32 atoms): 41 to 1,088 s each on 16 vCPUs (AMD EPYC, Intel Xeon).", "r²SCAN relaxation of the superlattice in VASP (128 atoms): 1,891 s on 60 vCPUs (Intel Xeon)."]}